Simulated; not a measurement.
{"material": "amorphous SiO₂/largely crystalline HfO₂ with an oxide layer of Tb", "family": "dipole layers between amorphous silica and largely crystalline hafnia", "design": {"dopant": "Tb", "codopant": null, "share": 50}, "added_cations_1e14_per_cm2": {"Tb": 7.26}, "method": "Learned potentials made this structure. NEP89 quenched the two films, and PET-MAD relaxed them, and then, with every mass set to 25 u, melted the middle of the stack at 5000 K, held it at 3200 K for 4.5 ps, cooled it to 1400 K in 9 ps and then to 100 K, and relaxed it. r²SCAN in our DFT code at 500 eV (PAW, Γ point, dipole correction) then relaxed it for up to 12 steps, towards 0.12 eV/Å. Atoms tagged 0 stayed where the potentials put them, and those tagged 2 moved as one body. The undoped stacks' and crystalline oxides' values were calculated beforehand in our DFT code, with the same PAW files. A threshold shift is the vacuum step of a blank, which is the same stack with a layer of HfO₂, less this stack's. The learned potential is poor for open 4f shells, so it melted Y in place of Tb, and only the DFT relaxation tells the two apart. There Tb is trivalent, with its 4f electrons held in the core, so their levels are left out of the gap.", "check_against_measurements": "This method missed its check: for six elements, differences between mean shifts were 0.32 V off, where 0.25 was allowed and predicting no change gives 0.44. That supports a large change's direction, and not its size. The other quantities are unchecked. No measured shift was compared for Tb.", "limits": "There is no silicon channel, gate metal or fixed charge, and the layer was put at the interface by hand. The potentials have no explicit long-range electrostatics. PET-MAD's energies favour large dipoles more than r²SCAN's do, so it probably exaggerates differences between layers. The slab's free faces can set its gap. The melt's height is fixed by an assumed volume for each oxide, which the added thickness mostly repeats.", "note": "This is one small glass. Its step scatters from glass to glass by 0.6 to 1.2 V, depending on the layer, so only the mean of many is a prediction. A state's shares are as our DFT code divides it among the atoms, and another division would give other shares.", "caution": "Some of these results are doubtful; see the notes after them.", "zero_of_the_shifts": "The blank only adds HfO₂ to HfO₂, which should shift nothing, yet its vacuum step lies 0.26 ± 0.05 V from that of the stack with no layer, for an unknown cause. So the zero of these shifts is unsure by about that much, and those from the blank were mostly more negative than the measured ones.", "threshold_shift_of_all_cells_V": {"mean": -0.387, "standard_error": 0.08, "cells": 128, "mean_from_the_stack_with_no_layer": -0.123}, "r2SCAN": {"vacuum_step_hafnia_less_silica_eV": 0.057, "slab_gap_eV": 3.806, "highest_filled_state_shares": {"Si": 0.0, "O": 0.94, "Hf": 0.02, "Tb": 0.03}, "lowest_empty_state_shares": {"Si": 0.2, "O": 0.69, "Hf": 0.0, "Tb": 0.11}, "threshold_shift_V": -1.974, "largest_force_left_eV_per_angstrom": 0.084, "dopants": {"Tb": {"effective_coordination_number": 4.48, "oxygen_bond_angstrom": 2.216, "share_of_its_oxygens_on_Si": 0.39, "share_of_its_oxygens_on_Hf": 0.48}}, "Si_O_Si_bridges": 44, "oxygens_on_one_Si": 8, "O_O_bonds": 0}, "structure_from_the_learned_potentials": {"cell_angstrom": [10.5, 10.5, 29.0], "elements": "Si Si O O Si O Si O O O O O Si O O O Si O O O O Si O O Si O O O O O Si O O O O O O Si O O Si O O O Si O O O O O O Si O Si O O O Si O Si Si O Si Si Si Si Si O Si O Si O O O O Hf O Hf O O Hf O O Hf Hf Hf O Hf Hf O Hf O O O O O O O O Hf Hf O O O Hf Hf O Hf O O O O O Hf O O Hf Hf O O O Hf O O O O O Hf O O O Hf Hf O O O O Hf Hf Hf O O O O O Tb Tb O O Tb O Tb O O Tb Tb O O O Tb Tb O O O", "tags": "11101100101010010100111100111001100011101110011100100000011110100000011022212222111112112111122221212221221222112112221111211121112221221121212111111111111111111111", "positions_angstrom": [[1.382, 6.661, 13.115], [10.257, 5.673, 10.554], [9.783, 7.12, 9.895], [8.092, 8.083, 7.595], [0.26, 3.055, 8.912], [9.112, 0.308, 16.643], [3.524, 4.917, 7.62], [3.116, 3.634, 6.676], [3.321, 8.378, 10.219], [4.098, 6.416, 5.129], [4.235, 3.212, 11.26], [0.769, 2.7, 5.699], [3.855, 7.535, 11.52], [2.774, 8.664, 6.098], [2.64, 6.227, 7.261], [7.674, 1.367, 9.525], [5.498, 5.743, 5.761], [0.375, 4.617, 9.469], [1.29, 6.825, 5.173], [4.812, 10.078, 5.693], [5.614, 9.283, 9.611], [4.517, 4.618, 10.485], [0.755, 5.884, 11.779], [3.818, 0.481, 10.631], [6.309, 0.128, 5.887], [5.06, 5.32, 7.267], [7.517, 10.139, 14.759], [4.141, 5.966, 11.283], [3.562, 4.591, 9.189], [6.863, 2.955, 7.33], [2.055, 2.389, 6.656], [5.214, 2.061, 9.147], [5.273, 8.265, 12.008], [10.346, 6.828, 7.514], [1.585, 2.335, 8.214], [8.13, 5.674, 8.608], [0.855, 0.58, 12.028], [7.534, 0.824, 11.058], [6.099, 1.415, 11.6], [6.619, 6.899, 5.705], [10.36, 1.781, 11.794], [10.388, 2.223, 10.215], [7.047, 7.166, 10.46], [3.594, 10.123, 8.128], [2.75, 7.057, 5.868], [8.712, 5.087, 11.043], [6.16, 4.678, 10.26], [7.521, 9.696, 11.26], [6.418, 1.572, 5.128], [9.166, 7.465, 5.273], [8.692, 1.468, 11.957], [3.431, 10.082, 6.521], [10.021, 4.987, 5.762], [7.791, 7.989, 5.987], [2.642, 0.963, 6.158], [6.151, 4.342, 5.153], [6.517, 0.387, 7.472], [6.416, 8.598, 10.847], [2.703, 7.667, 12.617], [4.036, 9.712, 9.607], [4.788, 1.788, 10.698], [9.66, 3.036, 7.683], [7.448, 5.634, 10.091], [9.029, 7.041, 8.434], [10.364, 6.546, 5.903], [6.956, 3.012, 5.697], [6.589, 1.735, 8.357], [8.534, 3.008, 5.3], [9.867, 3.431, 6.108], [10.448, 2.982, 12.878], [9.022, 9.721, 15.352], [7.341, 9.453, 5.434], [5.943, 7.393, 23.866], [8.336, 9.142, 21.859], [3.136, 0.392, 23.814], [5.35, 3.931, 18.285], [5.614, 2.143, 22.055], [9.752, 0.389, 22.344], [5.943, 0.393, 23.867], [3.086, 9.144, 21.857], [0.222, 7.423, 18.686], [9.411, 8.987, 18.377], [1.706, 3.714, 19.455], [2.84, 2.092, 19.827], [0.072, 4.12, 18.31], [7.087, 9.142, 23.444], [1.669, 7.394, 20.114], [8.124, 2.191, 19.738], [4.501, 7.393, 22.34], [1.422, 5.826, 18.125], [2.778, 9.145, 19.702], [1.654, 0.501, 19.706], [1.369, 9.023, 18.178], [5.614, 5.642, 22.054], [3.085, 2.144, 21.857], [0.694, 0.389, 23.87], [3.085, 5.646, 21.858], [4.026, 1.906, 18.272], [8.384, 3.894, 23.818], [7.984, 5.605, 19.733], [1.839, 5.64, 23.445], [5.943, 3.894, 23.868], [0.364, 9.141, 22.057], [0.533, 3.949, 16.419], [7.088, 5.642, 23.445], [1.838, 2.14, 23.444], [6.686, 2.152, 18.116], [7.088, 2.142, 23.445], [0.693, 3.891, 23.872], [3.134, 3.892, 23.813], [6.903, 7.338, 19.858], [6.924, 3.882, 19.902], [8.335, 2.144, 21.86], [5.459, 7.437, 18.345], [4.19, 7.371, 20.136], [3.135, 7.393, 23.816], [9.751, 7.39, 22.345], [4.502, 3.894, 22.34], [4.199, 0.323, 20.255], [9.464, 4.016, 20.189], [4.607, 3.61, 16.455], [2.838, 5.68, 19.688], [0.363, 5.641, 22.058], [6.664, 9.192, 18.24], [2.024, 5.671, 14.161], [9.444, 7.308, 20.27], [0.363, 2.141, 22.06], [5.473, 0.329, 18.585], [4.187, 3.923, 20.111], [4.146, 9.151, 18.224], [0.695, 7.39, 23.869], [1.84, 9.139, 23.444], [9.751, 3.89, 22.346], [9.02, 8.18, 15.752], [8.384, 7.393, 23.819], [8.384, 0.391, 23.817], [6.948, 0.464, 20.006], [8.026, 9.156, 19.776], [4.503, 0.394, 22.342], [0.083, 0.241, 18.252], [5.613, 9.143, 22.054], [9.46, 0.398, 20.149], [8.335, 5.645, 21.86], [6.662, 5.557, 17.982], [4.104, 5.717, 18.133], [1.534, 9.659, 13.485], [5.454, 9.258, 15.073], [8.552, 2.788, 14.972], [7.782, 5.518, 14.223], [2.612, 4.589, 15.868], [9.588, 2.276, 18.282], [0.23, 2.146, 15.187], [9.296, 5.791, 18.09], [10.273, 10.378, 14.526], [7.833, 6.436, 16.079], [8.403, 3.875, 13.194], [1.324, 1.082, 16.908], [3.438, 10.045, 14.636], [2.35, 2.694, 14.89], [7.376, 1.514, 16.126], [3.37, 1.306, 16.102], [5.824, 7.513, 16.273], [0.424, 7.82, 13.577], [5.44, 0.435, 16.429]]}, "structure_after_r2SCAN": {"cell_angstrom": [10.5, 10.5, 29.0], "elements": "Si Si O O Si O Si O O O O O Si O O O Si O O O O Si O O Si O O O O O Si O O O O O O Si O O Si O O O Si O O O O O O Si O Si O O O Si O Si Si O Si Si Si Si Si O Si O Si O O O O Hf O Hf O O Hf O O Hf Hf Hf O Hf Hf O Hf O O O O O O O O Hf Hf O O O Hf Hf O Hf O O O O O Hf O O Hf Hf O O O Hf O O O O O Hf O O O Hf Hf O O O O Hf Hf Hf O O O O O Tb Tb O O Tb O Tb O O Tb Tb O O O Tb Tb O O O", "tags": "11101100101010010100111100111001100011101110011100100000011110100000011022212222111112112111122221212221221222112112221111211121112221221121212111111111111111111111", "positions_angstrom": [[1.307, 6.512, 13.082], [10.218, 5.634, 10.539], [9.767, 7.11, 9.899], [8.092, 8.083, 7.595], [0.251, 3.045, 8.916], [8.541, 0.091, 16.495], [3.524, 4.917, 7.62], [3.116, 3.634, 6.676], [3.218, 8.368, 10.196], [4.098, 6.416, 5.129], [4.176, 3.206, 11.232], [0.769, 2.7, 5.699], [3.721, 7.521, 11.512], [2.774, 8.664, 6.098], [2.64, 6.227, 7.261], [7.642, 1.338, 9.527], [5.498, 5.743, 5.761], [0.332, 4.613, 9.417], [1.29, 6.825, 5.173], [4.812, 10.078, 5.693], [5.541, 9.234, 9.613], [4.48, 4.625, 10.488], [0.8, 5.772, 11.689], [3.761, 0.479, 10.608], [6.309, 0.128, 5.887], [5.06, 5.32, 7.267], [6.924, 10.032, 14.621], [4.087, 5.965, 11.278], [3.541, 4.595, 9.181], [6.863, 2.955, 7.33], [2.055, 2.389, 6.656], [5.192, 2.053, 9.121], [5.13, 8.264, 12.003], [10.346, 6.828, 7.514], [1.585, 2.335, 8.214], [8.13, 5.674, 8.608], [0.709, 0.699, 12.18], [7.452, 0.776, 11.05], [6.034, 1.424, 11.573], [6.619, 6.899, 5.705], [10.22, 1.87, 11.82], [10.355, 2.225, 10.218], [6.974, 7.146, 10.473], [3.594, 10.123, 8.128], [2.75, 7.057, 5.868], [8.672, 5.085, 11.03], [6.126, 4.664, 10.257], [7.423, 9.66, 11.264], [6.418, 1.572, 5.128], [9.166, 7.465, 5.273], [8.6, 1.416, 11.929], [3.431, 10.082, 6.521], [10.021, 4.987, 5.762], [7.791, 7.989, 5.987], [2.642, 0.963, 6.158], [6.151, 4.342, 5.153], [6.517, 0.387, 7.472], [6.315, 8.559, 10.876], [2.547, 7.622, 12.585], [3.975, 9.689, 9.616], [4.726, 1.786, 10.663], [9.66, 3.036, 7.683], [7.417, 5.633, 10.085], [9.029, 7.041, 8.434], [10.364, 6.546, 5.903], [6.956, 3.012, 5.697], [6.589, 1.735, 8.357], [8.534, 3.008, 5.3], [9.867, 3.431, 6.108], [10.117, 3.103, 12.856], [8.41, 9.541, 15.19], [7.341, 9.453, 5.434], [5.208, 7.16, 23.79], [7.601, 8.909, 21.782], [2.401, 0.16, 23.737], [4.685, 3.678, 18.264], [4.879, 1.91, 21.979], [9.018, 0.156, 22.268], [5.208, 0.161, 23.79], [2.351, 8.911, 21.78], [-0.466, 7.198, 18.617], [8.725, 8.766, 18.282], [1.002, 3.458, 19.35], [2.144, 1.855, 19.757], [-0.614, 3.894, 18.203], [6.352, 8.909, 23.367], [0.964, 7.176, 20.042], [7.448, 1.963, 19.663], [3.766, 7.16, 22.263], [0.728, 5.602, 18.071], [2.093, 8.916, 19.614], [0.96, 0.268, 19.624], [0.69, 8.788, 18.084], [4.879, 5.409, 21.978], [2.35, 1.911, 21.781], [-0.041, 0.157, 23.793], [2.35, 5.413, 21.781], [3.396, 1.711, 18.239], [7.649, 3.661, 23.742], [7.286, 5.372, 19.659], [1.104, 5.407, 23.368], [5.208, 3.661, 23.792], [-0.371, 8.909, 21.98], [-0.071, 3.763, 16.335], [6.353, 5.409, 23.368], [1.104, 1.908, 23.368], [6.037, 1.924, 18.079], [6.353, 1.909, 23.368], [-0.042, 3.658, 23.796], [2.399, 3.66, 23.736], [6.196, 7.101, 19.79], [6.213, 3.654, 19.85], [7.6, 1.911, 21.784], [4.779, 7.192, 18.271], [3.478, 7.119, 20.025], [2.4, 7.16, 23.739], [9.016, 7.158, 22.268], [3.767, 3.661, 22.264], [3.492, 0.085, 20.174], [8.758, 3.778, 20.088], [4.061, 3.328, 16.386], [2.138, 5.446, 19.614], [-0.372, 5.408, 21.981], [5.986, 8.943, 18.176], [2.015, 5.56, 14.114], [8.73, 7.078, 20.179], [-0.372, 1.908, 21.983], [4.817, 0.093, 18.531], [3.468, 3.701, 20.054], [3.471, 8.928, 18.139], [-0.04, 7.158, 23.793], [1.105, 8.907, 23.367], [9.016, 3.658, 22.269], [8.331, 7.993, 15.569], [7.649, 7.16, 23.742], [7.65, 0.158, 23.74], [6.264, 0.223, 19.948], [7.343, 8.914, 19.695], [3.768, 0.161, 22.265], [-0.578, 0.01, 18.166], [4.878, 8.911, 21.977], [8.772, 0.189, 20.042], [7.6, 5.412, 21.783], [5.973, 5.325, 17.931], [3.389, 5.428, 18.02], [1.088, 9.516, 13.486], [4.907, 9.058, 15.029], [8.022, 2.601, 14.832], [7.217, 5.363, 14.106], [2.098, 4.422, 15.903], [8.867, 2.061, 18.136], [-0.305, 1.943, 15.119], [8.606, 5.568, 17.989], [9.688, 10.124, 14.36], [7.191, 6.219, 16.012], [7.955, 3.749, 13.096], [0.723, 0.88, 16.863], [2.912, 9.89, 14.628], [1.794, 2.541, 14.855], [6.812, 1.372, 16.075], [2.818, 1.149, 16.064], [5.186, 7.27, 16.21], [0.207, 7.537, 13.542], [4.89, 0.227, 16.392]]}, "notes_on_the_results": {"known_limit": "Where our DFT code holds a lanthanide's 4f shell in the core, it uses pslibrary's PAW files with an added f projector. That projector was set by agreement with VASP, so a repeat in VASP isn't wholly independent. "}, "run_times": ["melt and quench of 2 cells with the learned potential PET-MAD, 64 runs (164 atoms): 2,140 to 5,360 s each on 4 vCPUs (AMD EPYC, Intel Xeon).", "r²SCAN relaxation in our DFT code, 128 runs (164 atoms): 125 to 1,209 s each on 16 vCPUs (AMD EPYC, Intel Xeon).", "HSE06 single point in our DFT code, 4 runs (164 atoms): 485 to 1,834 s each on 16 vCPUs (AMD EPYC, Intel Xeon)."]}